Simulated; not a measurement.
{"formula": "Ca2AlTaO6", "space_group": "P2_1/c", "property": "effective masses", "method": {"name": "r²SCAN without spin–orbit coupling or phonons, as the bare bands' conductivity masses, averaged over each edge's carriers at 300 K", "program": "The DFT code and BoltzTraP2 26.3.1"}, "notes": ["A carrier's mass is the harmonic mean over directions.", "The distance to the next band is the least at one k-point, among the states within 0.1 eV of the edge.", "Spin–orbit coupling on its heavy atoms can change the masses markedly.", "Coordinates of k are in the reciprocal axes of the conventional cell.", "The remaining notes are on the crystal's structure and ground state.", "In a wide-gap oxide of Ti, V, Nb, Ta, Mo or W, the gap in r²SCAN is typically 0 to 15% below the measured edge of absorption, by our tests."], "caution": "Some of these results are doubtful; see the notes after them.", "structure": {"cell": {"a": 5.362, "b": 5.424, "c": 9.298, "beta": 125.08}, "sites": [["Ca", "4e", 0.2416, 0.0359, 0.749], ["Al", "2a", 0, 0, 0], ["Ta", "2d", 0.5, 0, 0.5], ["O", "4e", 0.1707, 0.2174, 0.4628], ["O", "4e", 0.2449, 0.7091, 0.4622], ["O", "4e", 0.317, 0.0162, 0.2451]], "relaxed_in": "r²SCAN", "starting_structure": "a calculated one from the Open Quantum Materials Database"}, "values": {"electron_mass_mₑ": 1.8, "electron_masses_by_direction_mₑ": {"at 13° from the normal to the ab plane": 1.4, "along b": 2.1, "at 13° from a": 2.4}, "electron_density_of_states_mass_mₑ": 2.1, "effective_density_of_conduction_states_at_300_K_per_cm3": 7.6e+19, "conduction_bottom_at": "Γ", "distance_to_the_next_conduction_band_eV": 0.01, "hole_mass_mₑ": 4.0, "hole_masses_by_direction_mₑ": {"at 27° from the normal to the ab plane": 3.5, "at 27° from a": 4.0, "along b": 4.7}, "hole_density_of_states_mass_mₑ": 11, "effective_density_of_valence_states_at_300_K_per_cm3": 8.7e+20, "valence_top_at": "near k = (0.4, 0.39, −0.4)", "distance_to_the_next_valence_band_eV": 0.0}, "ground_state": {"method": "r²SCAN", "program": "dft", "energy_above_hull_meV_per_atom": 0, "magnetic_order": "none"}, "notes_on_the_results": {"on_the_method": {"known_error": "We have no test on bands as narrow as its holes', whose masses depend strongly on the functional, and whose real carriers often hop as small polarons, while in our tests the electrons' masses of 12 semiconductors were 8% off HSE06's."}}, "run_times": {"this_property": ["r²SCAN single point with band energies, 5 runs (20 atoms, 36 k-points): from 5 s (bands at 74 k-points) to 17 s (bands at 320 k-points) on 16 vCPUs (AMD EPYC), summing to 59 s.", "r²SCAN single point with band energies, 2 runs (20 atoms, 36 k-points): 4 s (bands at 1 k-point) and 6 s (bands at 8 k-points) on 4 vCPUs (AMD EPYC).", "BoltzTraP2, band interpolation and Boltzmann transport (20 atoms, 12 bands, 602 irreducible k-points): 38 s on 4 vCPUs (AMD EPYC).", "Together these used 19 vCPU-minutes."]}}